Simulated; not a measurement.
{"formula": "NbMnCo4", "space_group": "F-43m", "property": "relaxed structure and formation energy", "method": {"name": "r²SCAN", "program": "dft", "known_error": "On magnetic metals in our tests, it missed measured formation enthalpies by 0.08 eV per atom and volumes by 2% on average. Its competing phases and elements may have used one too. Put on one zero, their energies agreed within 0.13 meV per atom in nine of ten, but about one magnetic run in fifty ended in another state."}, "notes": ["A learned potential took the relaxation's first steps, and DFT finished it. No distortion of lower symmetry was looked for, except any that an order of spins or orbitals brings, so the crystal may be unstable against one.", "The hull is built from a list of measured and predicted phases of these elements, in the same method. Most of those were relaxed by a learned potential and then loosely by DFT, which in a few left the potential's cell as it was.", "In our tests the cohesive energies of 22 transition metals missed by 0.4 eV per atom on average, and a compound carries its elements' errors in proportion.", "The states at the Fermi level are averaged over about 0.1 eV.", "The formation energy is relative to bcc Nb, antiferromagnetic δ-Mn (lower in r²SCAN than its usual form) and ferromagnetic fcc Co (lower in r²SCAN than its usual form).", "Our list of phases has no other structure of this formula, so none was compared.", "r²SCAN puts the magnetic metals Cr, Fe and Co too low in energy beside many of their compounds, so one that has been made can seem unstable, most of all where that element is among its competing phases. In our tests, the formation energies of CoSb, Co₂P, Zr₂Co, HfCo₂, FeGe, FeSi and Cr₃Si lay about 0.1 to 0.2 eV per atom above measured ones, but those of Pt's alloys with Cr or Fe (CrPt₃, FePt, FePt₃ and Fe₃Pt) lay about as far below.", "r²SCAN can give a metal moments that are too large, or that the real one lacks, and can choose the wrong order."], "values": {"formation_energy_eV_per_atom": -0.131, "energy_above_hull_meV_per_atom": 21, "cohesive_energy_eV_per_atom": 4.89, "band_gap_eV": 0.0, "states_at_fermi_level_per_eV_per_atom": 0.86, "unenhanced_sommerfeld_coefficient_mJ_per_K2_per_mol_of_atoms": 2.02, "density_g_per_cm3": 8.57, "volume_Å3_per_atom": 12.39, "magnetic_order": "ferrimagnetic", "kind_of_order_is_decided_in_this_method": true, "net_moment_μB_per_formula_unit": 9.29, "dimensions_of_bonding": 3, "is_polar": false, "nearest_neighbours_Å": {"Co–Co": 2.35, "Mn–Co": 2.77, "Nb–Co": 2.77}, "neighbours": {"Nb": "12 Co at 2.77 Å and 4 Mn at 2.89 Å", "Mn": "12 Co at 2.77 Å and 4 Nb at 2.89 Å", "Co": "6 Co (3 at 2.35 and 3 at 2.37 Å), 3 Mn at 2.77 Å and 3 Nb at 2.77 Å [icosahedron]"}, "lowest_mixture_of_other_formulas": [{"formula": "NbMnCo2", "space_group": "Fm-3m", "share_of_atoms": 0.667, "formation_energy_eV_per_atom": -0.229, "structure_is_from": "our own calculations"}, {"formula": "Co", "share_of_atoms": 0.333}], "energy_above_that_mixture_meV_per_atom": 21}, "structure": {"cell": {"a": 6.674}, "sites": [["Nb", "4a", 0, 0, 0], ["Mn", "4c", 0.25, 0.25, 0.25], ["Co", "16e", 0.6244, 0.6244, 0.6244]], "relaxed_in": "r²SCAN", "before_relaxation": {"source": "a calculated one from the Open Quantum Materials Database", "space_group": "F-43m", "cell": {"a": 6.64}, "sites": [["Nb", "4a", 0, 0, 0], ["Mn", "4c", 0.25, 0.25, 0.25], ["Co", "16e", 0.6242, 0.6242, 0.6242]]}}, "notes_on_the_results": {"notes": ["The relaxed crystal is itself among the listed phases, one from OQMD."]}, "run_times": {"relaxation_and_ground_state": ["The learned potential PET-OMat, first guess at the structure, which DFT may not use (6 atoms): 9 s on 4 vCPUs (AMD EPYC).", "r²SCAN single point, 4 runs (6 atoms, spin-polarised): from 6 s (5×5×5 k-mesh) to 7.0 min (9×9×9 k-mesh, light settings) on 4 vCPUs, summing to 11 min.", "r²SCAN single point (12 atoms, 432 k-points, spin-polarised, light settings): 3.4 min on 32 vCPUs (AMD EPYC).", "r²SCAN relaxation, 3 runs (spin-polarised): from 15 s (6 atoms, 8×8×8 k-mesh, 5 steps) to 1.9 min (12 atoms, 256 k-points, 7 steps) on 4 vCPUs (Intel Xeon), summing to 3.2 min.", "r²SCAN single point, 7 runs (spin-polarised): from 7 s (6 atoms, 9×9×9 k-mesh, light settings) to 54 s (12 atoms, 432 k-points, light settings) on 4 vCPUs, summing to 3.1 min.", "r²SCAN single point, 3 runs (12 atoms, 432 k-points, spin-polarised, light settings): 7 to 19 s each on 16 vCPUs, summing to 34 s.", "r²SCAN single point, with its SCF unconverged (12 atoms, 432 k-points, spin-polarised, light settings): 15 min on 4 vCPUs (Intel Xeon 6975P-C).", "r²SCAN single point with band energies (6 atoms, 11×11×11 k-mesh, bands at 108 k-points, spin-polarised): 8 s on 16 vCPUs (AMD EPYC).", "Together these used 4.1 vCPU-hours."]}}